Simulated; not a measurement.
{"formula": "Sc2Pd9Sn", "space_group": "P4/mmm", "property": "Mössbauer parameters", "of": {"nucleus": "119Sn"}, "method": {"name": "r²SCAN", "program": "dft", "known_error": "In our tests its isomer shifts missed 27 measured ones by 0.12 mm/s on average, and its splittings were typically a quarter off, and too large for tin(II)."}, "notes": ["The parameters are for atoms at rest. Velocities are for the γ ray of 23.87 keV. The splitting has the sign of eQVzz, for the excited level's tabulated quadrupole moment Q of −132 mb (Stone, IAEA, INDC(NDS)-0833, 2021).", "The isomer shift is against CaSnO₃ or SnO₂, from the density at the nucleus by a straight line that is fitted to the measured shifts of 27 sites. How well it ranks similar crystals hasn't been tested.", "Spin–orbit coupling is left out, which can move the gradients at and beside Sn. In our tests it moved some heavy elements' by next to nothing, and Bi's in Bi₂Se₃ by over half."], "values": {"sites": {"Sn": {"isomer_shift_mm_per_s": 1.73, "quadrupole_splitting_mm_per_s": 0.01, "Vzz_1e21_V_per_m2": -0.076, "asymmetry": 0, "Vzz_axis": "along c"}}}, "structure": {"cell": {"a": 3.993, "c": 11.894}, "sites": [["Sc", "2g", 0, 0, 0.3345], ["Pd", "1c", 0.5, 0.5, 0], ["Pd", "2e", 0, 0.5, 0.5], ["Pd", "2h", 0.5, 0.5, 0.3333], ["Pd", "4i", 0, 0.5, 0.1676], ["Sn", "1a", 0, 0, 0]], "relaxed_in": "r²SCAN", "starting_structure": "a calculated one from the Alexandria database"}, "ground_state": {"method": "r²SCAN", "program": "dft", "energy_above_hull_meV_per_atom": 0, "magnetic_order": "none"}, "notes_on_the_results": {"notes": ["By Löwdin's projections, Sn's valence shell holds 1.44 s and 2.49 p electrons, of which the p orbital along the axis of Vzz holds 0.85 electrons, and the two across it 0.82 each on average. These counts move charge from anions to cations, so they compare only between sites with like neighbours, and to about 0.03 electron. In our tests an imbalance of under 0.2 electron followed the gradient poorly. In a few test crystals an s electron was worth about +3.6 mm/s of shift, and a p electron −0.4."]}, "run_times": {"this_property": ["r²SCAN single point with electric field gradients (12 atoms, 968 k-points): 12 s on 16 vCPUs (AMD EPYC).", "r²SCAN single point with electric field gradients (12 atoms, 486 k-points): 30 s on 4 vCPUs (AMD EPYC).", "r²SCAN single point (12 atoms, 486 k-points): 43 s on 4 vCPUs (AMD EPYC).", "Together these used 8.1 vCPU-minutes."]}}